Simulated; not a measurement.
{"material": "TaRu on GaP(001)", "family": "metallic compounds on III–V and II–VI semiconductors", "design": {"semiconductor": "GaP", "face": "(001)", "contact": "TaRu"}, "name": "TaRu on GaP(001)", "semiconductor": "GaP", "semiconductor_face": "(001)", "contact": "TaRu", "contact_structure": "relaxed from COD 1523017", "contact_space_group": "P4/mmm", "spin": "none, so any magnetic order is left out", "terminating_element": null, "segregated_element": null, "method": "Periodic cells of alternating semiconductor and contact, each with two interfaces and its own orientation of the contact, which takes the strain. The learned potential PET-MAD chose each cell's endings and arrangement. Our DFT code then relaxed all but the semiconductor's middle in r²SCAN (PAW, 480 eV). A barrier joins r²SCAN's Fermi level to the bulk's HSE06 band edges through the electrostatic potential in that middle, with spin–orbit coupling in the valence edge. It and the interface energy are means of the cell's two interfaces. The interface energy is against the bulk semiconductor and the strained contact, whose strain energy is the learned potential's, at the chemical potentials given, which are in the middle of any range that is left free, and against the pure element for any added atoms. That with no reservoir has each cell at the potentials that favour it least, of those that the two crystals allow. A relaxation has settled once its forces are under 0.12 eV/Å and the next step promises under 0.03 eV, or once they are under 0.35 eV/Å and two steps have gained under 0.03 eV.", "check_against_measurements": {"summary": "This method failed its comparison with measurements on such contacts. Against 47 published barriers of cleanly laid contacts on III–V crystals, nearly all pure metals and two on an antimony-covered face, it was 0.30 eV off (root mean square), and 0.19 eV too low on average. The difference between two contacts on one crystal was 0.22 eV off, which is worse than the 0.17 eV of predicting none, though the difference between two semiconductors under one metal did beat that. These compounds, the ordered alloys and interface energies are unchecked. So these values are this method's, and aren't known to be a real contact's.", "properties": {}}, "notes": ["every interface is clean and at 0 K; the search lets the outer 3 to 4 Å of each crystal mix, which for a reactive metal can take up most or all of the contact, as that may be only 11 Å thick", "the search is short and can miss the lowest arrangement, and the barriers have no image lowering or band bending", "the k-mesh is shifted to leave out the zone's centre, so states at a band's very edge aren't sampled; a negative barrier means that the Fermi level lies in the band, and its size is rough", "VASP supplied the band edges' small steps from the k-mesh to the true extrema, and the spin–orbit shift"], "caution": "Some of these results are doubtful; see the notes after them.", "electron_barrier_eV": 1.05, "hole_barrier_eV": 1.19, "hse06_band_gap_eV": 2.23, "interface_energy_J_per_m2": 0.75, "interface_energy_with_no_reservoir_J_per_m2": 1.49, "values_are": "means over the cells", "cells_without_a_result": 0, "barrier_standard_error_eV": 0.14, "barrier_standard_error_is": "from the 0.14 eV by which such a contact's cells usually scatter", "chemical_potentials_against_the_elements_eV": {"Ga": -0.53, "P": -0.53, "Ta": -0.35, "Ru": -0.35}, "cells": [{"contact_face": "(001)", "contact_strains_percent": [-0.0, -0.0], "area_angstrom2": 74.3, "formula": "Ga40P47Ru32Ta41", "electron_barrier_eV": 1.05, "hole_barrier_eV": 1.19, "interface_energy_J_per_m2": 0.75, "k_mesh": [4, 4, 1], "largest_force_eV_per_angstrom": 0.076, "relaxation_settled": true, "thickest_mixed_layer_angstrom": 1.9, "contact_atoms": 73, "contact_atoms_over_3.6_angstrom_from_the_semiconductors": 42, "structure_from_the_learned_potential": {"lattice_angstrom": [[3.854, 7.707, 0.0], [-7.707, 3.854, 0.0], [1.177, -2.024, 39.165]], "species": ["Ru", "Ru", "Ru", "Ru", "Ru", "Ru", "Ru", "Ru", "Ta", "Ta", "Ta", "Ta", "Ta", "Ta", "Ta", "Ta", "P", "P", "P", "P", "P", "P", "Ta", "Ga", "Ga", "Ga", "Ga", "Ga", "P", "P", "P", "P", "P", "Ga", "Ga", "Ga", "Ga", "Ga", "P", "P", "P", "P", "P", "Ga", "Ga", "Ga", "Ga", "Ga", "P", "P", "P", "P", "P", "Ga", "Ga", "Ga", "Ga", "Ga", "P", "P", "P", "P", "P", "Ga", "Ga", "Ga", "Ga", "Ga", "P", "P", "P", "P", "P", "Ga", "Ga", "Ga", "Ga", "Ga", "P", "P", "P", "P", "P", "Ga", "Ga", "Ga", "Ga", "Ga", "P", "P", "P", "P", "P", "Ga", "Ga", "Ga", "Ga", "Ga", "P", "P", "P", "P", "P", "P", "Ta", "Ta", "Ta", "Ta", "Ta", "Ta", "Ta", "Ta", "Ru", "Ru", "Ru", "Ru", "Ru", "Ru", "Ru", "Ru", "Ta", "Ta", "Ta", "Ta", "Ta", "Ta", "Ta", "Ta", "Ru", "Ru", "Ru", "Ru", "Ru", "Ru", "Ru", "Ru", "Ta", "Ta", "Ta", "Ta", "Ta", "Ta", "Ta", "Ta", "Ru", "Ru", "Ru", "Ru", "Ru", "Ru", "Ru", "Ru", "Ta", "Ta", "Ta", "Ta", "Ta", "Ta", "Ta", "Ta"], "cartesian_positions_angstrom": [[-2.231, 6.067, -14.033], [-3.128, 8.918, -14.048], [-4.161, 2.178, -14.016], [0.625, 7.036, -14.073], [1.622, 4.073, -13.967], [-0.298, 0.288, -13.967], [-5.109, 5.092, -13.71], [-1.294, 3.122, -13.723], [-0.33, 5.298, -12.286], [2.67, 6.105, -12.288], [-3.149, 4.055, -12.07], [-2.149, 10.702, -12.116], [-3.842, 7.146, -12.035], [1.433, 8.862, -12.078], [-1.172, 8.004, -11.944], [0.205, 1.771, -11.59], [1.526, 3.925, -11.556], [-5.149, 5.184, -11.182], [-2.128, 5.876, -10.648], [0.903, 6.838, -10.665], [-3.407, 9.151, -10.47], [-4.065, 2.255, -10.45], [3.116, 7.428, -9.831], [-1.711, 2.279, -9.386], [-6.372, 5.742, -9.02], [-1.814, 9.643, -8.719], [-1.39, 5.821, -8.479], [1.064, 5.854, -8.444], [-5.828, 3.938, -7.539], [1.88, 3.794, -7.627], [1.992, 7.869, -7.538], [-1.923, 3.777, -7.518], [-1.944, 7.765, -7.364], [0.02, 7.74, -6.106], [-3.85, 3.853, -6.154], [-3.946, 7.708, -6.145], [-0.006, 0.002, -6.095], [0.014, 3.805, -6.139], [-3.854, 1.927, -4.769], [-3.854, 5.781, -4.769], [-3.854, 9.634, -4.769], [0.0, 1.927, -4.769], [0.0, 5.781, -4.769], [1.927, 5.781, -3.406], [-1.927, 1.927, -3.406], [-1.927, 5.781, -3.406], [-1.927, 9.634, -3.406], [-5.781, 5.781, -3.406], [1.927, 7.708, -2.044], [-1.927, 3.854, -2.044], [-1.927, 7.708, -2.044], [-5.781, 3.854, -2.044], [1.927, 3.854, -2.044], [-3.854, 7.708, -0.681], [0.0, 0.0, -0.681], [0.0, 3.854, -0.681], [0.0, 7.708, -0.681], [-3.854, 3.854, -0.681], [-3.854, 9.634, 0.681], [0.0, 1.927, 0.681], [0.0, 5.781, 0.681], [0.0, 9.634, 0.681], [-3.854, 5.781, 0.681], [-1.927, 5.781, 2.044], [-1.927, 9.634, 2.044], [-5.781, 5.781, 2.044], [1.927, 5.781, 2.044], [-1.927, 1.927, 2.044], [-1.927, 7.708, 3.406], [-5.781, 3.854, 3.406], [1.927, 3.854, 3.406], [1.927, 7.708, 3.406], [-1.927, 3.854, 3.406], [0.0, 3.854, 4.769], [0.0, 7.708, 4.769], [-3.854, 3.854, 4.769], [-3.854, 7.708, 4.769], [-3.854, 11.561, 4.769], [-0.01, 5.782, 6.099], [0.028, 9.627, 6.156], [-3.841, 5.791, 6.145], [-3.828, 9.611, 6.141], [-0.052, 1.941, 6.146], [-5.812, 5.87, 7.44], [1.915, 5.762, 7.428], [-1.884, 9.545, 7.506], [-1.896, 5.78, 7.503], [-1.946, 1.96, 7.597], [-5.796, 3.88, 8.682], [1.817, 7.625, 8.848], [1.839, 3.912, 8.881], [-1.799, 3.928, 8.969], [-1.883, 7.635, 8.986], [-3.9, 4.193, 9.962], [-3.868, 11.438, 9.962], [-3.921, 7.776, 10.181], [0.029, 6.897, 10.299], [0.112, 4.195, 10.579], [-3.325, 9.724, 11.576], [-4.726, 5.963, 11.617], [-0.229, 1.303, 11.759], [-3.781, 3.068, 11.927], [0.809, 7.788, 12.467], [-1.918, 6.812, 12.652], [0.098, 5.482, 13.033], [-5.922, 4.101, 13.165], [0.99, 2.878, 13.176], [-1.272, 9.115, 13.197], [-4.085, 7.901, 13.2], [-1.948, 2.144, 13.342], [2.989, 6.993, 13.383], [-3.234, 4.956, 13.462], [-1.046, 3.983, 15.093], [1.825, 4.971, 15.078], [0.822, 7.877, 14.932], [-2.003, 6.922, 15.075], [-2.963, 9.833, 15.207], [-4.946, 5.903, 15.226], [-0.082, 1.113, 15.243], [-3.997, 3.024, 15.24], [2.7, 6.963, 16.756], [-3.92, 7.887, 16.651], [-0.956, 8.792, 16.764], [-0.065, 6.011, 16.645], [0.822, 3.053, 16.727], [-5.889, 3.98, 16.81], [-2.955, 4.935, 16.722], [-2.071, 1.995, 16.778], [-0.096, 1.122, 18.494], [-2.997, 9.767, 18.319], [-3.949, 3.045, 18.506], [0.861, 7.853, 18.7], [1.824, 4.973, 18.217], [-4.902, 5.956, 18.255], [-2.014, 6.895, 18.224], [-1.045, 4.031, 18.294], [2.817, 6.65, 20.174], [-3.974, 7.812, 20.178], [-1.27, 8.695, 20.182], [-0.148, 5.823, 20.19], [1.04, 3.199, 20.151], [-5.837, 4.09, 20.136], [-2.962, 5.2, 20.151], [-1.956, 2.208, 20.145], [-0.084, 1.119, 21.631], [-2.974, 9.807, 22.019], [-3.949, 3.055, 21.627], [0.878, 7.878, 21.777], [1.848, 4.971, 22.1], [-4.91, 5.921, 22.069], [-2.022, 6.908, 22.101], [-1.056, 4.016, 21.983], [2.854, 7.07, 23.577], [-3.93, 7.859, 23.645], [-0.942, 8.991, 23.602], [-0.078, 5.975, 23.564], [0.794, 2.901, 23.613], [-5.878, 4.007, 23.616], [-3.05, 4.812, 23.638], [-2.029, 2.069, 23.565]]}, "structure_relaxed_in_r2scan": {"lattice_angstrom": [[3.854, 7.707, 0.0], [-7.707, 3.854, 0.0], [1.112, -2.085, 38.964]], "species": ["Ru", "Ru", "Ru", "Ru", "Ru", "Ru", "Ru", "Ru", "Ta", "Ta", "Ta", "Ta", "Ta", "Ta", "Ta", "Ta", "P", "P", "P", "P", "P", "P", "Ta", "Ga", "Ga", "Ga", "Ga", "Ga", "P", "P", "P", "P", "P", "Ga", "Ga", "Ga", "Ga", "Ga", "P", "P", "P", "P", "P", "Ga", "Ga", "Ga", "Ga", "Ga", "P", "P", "P", "P", "P", "Ga", "Ga", "Ga", "Ga", "Ga", "P", "P", "P", "P", "P", "Ga", "Ga", "Ga", "Ga", "Ga", "P", "P", "P", "P", "P", "Ga", "Ga", "Ga", "Ga", "Ga", "P", "P", "P", "P", "P", "Ga", "Ga", "Ga", "Ga", "Ga", "P", "P", "P", "P", "P", "Ga", "Ga", "Ga", "Ga", "Ga", "P", "P", "P", "P", "P", "P", "Ta", "Ta", "Ta", "Ta", "Ta", "Ta", "Ta", "Ta", "Ru", "Ru", "Ru", "Ru", "Ru", "Ru", "Ru", "Ru", "Ta", "Ta", "Ta", "Ta", "Ta", "Ta", "Ta", "Ta", "Ru", "Ru", "Ru", "Ru", "Ru", "Ru", "Ru", "Ru", "Ta", "Ta", "Ta", "Ta", "Ta", "Ta", "Ta", "Ta", "Ru", "Ru", "Ru", "Ru", "Ru", "Ru", "Ru", "Ru", "Ta", "Ta", "Ta", "Ta", "Ta", "Ta", "Ta", "Ta"], "cartesian_positions_angstrom": [[-2.181, 6.121, -14.039], [-3.101, 8.937, -14.04], [-4.137, 2.183, -13.947], [0.658, 7.068, -14.032], [1.665, 4.125, -14.106], [-0.248, 0.321, -13.728], [-5.068, 5.141, -13.912], [-1.236, 3.182, -13.816], [-0.289, 5.288, -12.253], [2.658, 6.002, -12.277], [-3.105, 4.109, -12.092], [-2.1, 10.717, -12.131], [-3.753, 7.101, -12.032], [1.439, 8.906, -12.093], [-1.15, 8.027, -11.939], [0.155, 1.816, -11.428], [1.573, 3.836, -11.734], [-5.186, 5.215, -11.425], [-2.085, 5.882, -10.628], [0.925, 6.858, -10.693], [-3.338, 9.096, -10.519], [-4.028, 2.299, -10.449], [3.175, 7.359, -9.848], [-1.681, 2.396, -9.475], [-6.39, 5.778, -9.007], [-1.799, 9.618, -8.762], [-1.372, 5.819, -8.445], [1.092, 5.867, -8.462], [-5.847, 3.924, -7.563], [1.89, 3.807, -7.611], [2.004, 7.892, -7.569], [-1.94, 3.769, -7.518], [-1.923, 7.78, -7.348], [0.054, 7.743, -6.115], [-3.873, 3.849, -6.169], [-3.929, 7.71, -6.144], [-0.012, -0.002, -6.116], [0.002, 3.806, -6.146], [-3.854, 1.927, -4.769], [-3.854, 5.781, -4.769], [-3.854, 9.634, -4.769], [0.0, 1.927, -4.769], [0.0, 5.781, -4.769], [1.927, 5.781, -3.406], [-1.927, 1.927, -3.406], [-1.927, 5.781, -3.406], [-1.927, 9.634, -3.406], [-5.781, 5.781, -3.406], [1.927, 7.708, -2.044], [-1.927, 3.854, -2.044], [-1.927, 7.708, -2.044], [-5.781, 3.854, -2.044], [1.927, 3.854, -2.044], [-3.854, 7.708, -0.681], [0.0, 0.0, -0.681], [0.0, 3.854, -0.681], [0.0, 7.708, -0.681], [-3.854, 3.854, -0.681], [-3.854, 9.634, 0.681], [0.0, 1.927, 0.681], [0.0, 5.781, 0.681], [0.0, 9.634, 0.681], [-3.854, 5.781, 0.681], [-1.927, 5.781, 2.044], [-1.927, 9.634, 2.044], [-5.781, 5.781, 2.044], [1.927, 5.781, 2.044], [-1.927, 1.927, 2.044], [-1.927, 7.708, 3.406], [-5.781, 3.854, 3.406], [1.927, 3.854, 3.406], [1.927, 7.708, 3.406], [-1.927, 3.854, 3.406], [0.0, 3.854, 4.769], [0.0, 7.708, 4.769], [-3.854, 3.854, 4.769], [-3.854, 7.708, 4.769], [-3.854, 11.561, 4.769], [-0.009, 5.785, 6.097], [0.027, 9.624, 6.147], [-3.838, 5.789, 6.133], [-3.837, 9.616, 6.14], [-0.054, 1.939, 6.142], [-5.809, 5.866, 7.428], [1.91, 5.769, 7.445], [-1.886, 9.55, 7.501], [-1.897, 5.774, 7.5], [-1.953, 1.946, 7.603], [-5.799, 3.884, 8.665], [1.822, 7.622, 8.881], [1.884, 3.901, 8.867], [-1.807, 3.918, 8.956], [-1.879, 7.637, 8.97], [-3.91, 4.223, 9.954], [-3.844, 11.42, 9.989], [-3.889, 7.748, 10.221], [-0.0, 6.874, 10.308], [0.132, 4.054, 10.526], [-3.251, 9.735, 11.626], [-4.768, 5.963, 11.65], [-0.25, 1.301, 11.765], [-3.799, 3.032, 11.866], [0.802, 7.746, 12.654], [-1.91, 6.795, 12.777], [0.102, 5.466, 12.886], [-5.942, 4.065, 13.256], [0.99, 2.87, 13.144], [-1.266, 9.132, 13.151], [-4.033, 7.878, 13.179], [-2.015, 2.096, 13.367], [2.99, 6.945, 13.379], [-3.266, 4.907, 13.42], [-1.04, 4.002, 14.834], [1.817, 4.95, 14.904], [0.833, 7.824, 15.108], [-2.044, 6.862, 15.188], [-3.001, 9.771, 15.195], [-4.958, 5.915, 15.227], [-0.097, 1.101, 15.147], [-4.018, 3.024, 15.175], [2.7, 6.78, 16.68], [-4.05, 7.828, 16.733], [-1.082, 8.728, 16.675], [-0.093, 5.766, 16.667], [0.8, 3.127, 16.74], [-5.917, 4.008, 16.736], [-2.906, 4.935, 16.736], [-1.993, 2.114, 16.651], [-0.132, 1.069, 18.216], [-3.018, 9.731, 18.36], [-3.968, 2.996, 18.202], [0.843, 7.827, 18.186], [1.812, 4.906, 18.618], [-4.931, 5.89, 18.442], [-2.052, 6.862, 18.442], [-1.065, 3.994, 18.566], [2.75, 7.068, 20.057], [-3.952, 7.824, 20.055], [-0.904, 8.901, 20.045], [-0.071, 6.013, 20.075], [0.721, 2.834, 20.108], [-5.92, 3.904, 20.066], [-3.071, 4.722, 20.087], [-2.09, 1.961, 20.094], [-0.12, 1.068, 21.974], [-3.022, 9.708, 21.604], [-3.97, 2.998, 21.973], [0.86, 7.852, 21.96], [1.81, 4.925, 21.717], [-4.934, 5.892, 21.731], [-2.046, 6.853, 21.669], [-1.079, 3.975, 21.782], [2.847, 6.818, 23.46], [-3.924, 7.894, 23.377], [-1.146, 8.826, 23.464], [-0.106, 5.926, 23.354], [0.878, 2.995, 23.411], [-5.941, 3.891, 23.504], [-3.024, 4.955, 23.406], [-2.03, 2.037, 23.561]]}}], "notes_on_the_results": {"notes": ["in cell 1 the two interfaces together are rich in the semiconductor's anions, as the search could choose among a face's endings and add atoms; a real contact with fewer to draw on could have another barrier", "in its cell the two crystals have mixed, so the interface isn't abrupt: the barrier there is that of the mixed layer found, and not of the contact's own crystal and face, and the interface energy includes the heat of that reaction, as far as this thin cell and short search let it go", "the search could add or remove atoms at the chemical potentials given, as if from a reservoir, and the interface energy includes what that gained; had the two crystals been their only source, with pure elements left over, the same cells would give 1.49 J/m², or less if those elements reacted in turn", "the learned potential has this contact's own cell up to 4% from r²SCAN's, so its choice of cells, and the strain energy that the interface energy rests on, are less sure"]}, "run_times": ["structure search with the learned potential PET-MAD, 2 runs (160 to 169 atoms): 690 to 921 s each on 16 vCPUs (AMD EPYC, Intel Xeon).", "r²SCAN relaxation in our DFT code (160 atoms): 715 s on 16 vCPUs (AMD EPYC).", "r²SCAN single point in our DFT code (160 atoms): 414 s on 60 vCPUs (Intel Xeon)."]}